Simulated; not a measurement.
{"formula": "Ba2In2Ga", "space_group": "C2/m", "property": "electric field gradients and quadrupole couplings", "method": {"name": "r²SCAN", "program": "dft", "known_error": "In our tests on 74 crystals, 83 quadrupole couplings of various elements lay typically 10% from the measured ones, and within 25% four times in five, though small ones can be far off."}, "notes": ["The gradients are for atoms at rest. Vzz is the tensor's principal value of largest size. A coupling is the size of eQVzz/h, for the isotope's tabulated quadrupole moment Q (Stone, IAEA, INDC(NDS)-0833, 2021). A site's number counts its element's sites in the structure's order.", "Spin–orbit coupling is left out, which can move the gradients at and beside In. In our tests it moved some heavy elements' by next to nothing, and Bi's in Bi₂Se₃ by over half."], "caution": "Some of these results are doubtful; see the notes after them.", "structure": {"cell": {"a": 13.213, "b": 4.654, "c": 12.733, "beta": 113.44}, "sites": [["Ba", "4i", 0.1065, 0, 0.3964], ["Ba", "4i", 0.2917, 0, 0.8608], ["In", "4i", 0.0351, 0, 0.9072], ["In", "4i", 0.387, 0, 0.3794], ["Ga", "4i", 0.4431, 0, 0.1901]], "relaxed_in": "r²SCAN", "starting_structure": "a calculated one from the Alexandria database"}, "values": {"sites": {"Ba1": {"Vzz_1e21_V_per_m2": -5.4, "asymmetry": 0.05, "isotope": "137Ba", "quadrupole_coupling_size_MHz": 30.8, "highest_NQR_line_MHz": 15.4}, "Ba2": {"Vzz_1e21_V_per_m2": -3.74, "asymmetry": 0.22, "isotope": "137Ba", "quadrupole_coupling_size_MHz": 21.3, "highest_NQR_line_MHz": 10.8}, "In1": {"Vzz_1e21_V_per_m2": 4.66, "asymmetry": 0.36, "isotope": "115In", "quadrupole_coupling_size_MHz": 87.0, "highest_NQR_line_MHz": 14.3}, "In2": {"Vzz_1e21_V_per_m2": -12.7, "asymmetry": 0.88, "isotope": "115In", "quadrupole_coupling_size_MHz": 236, "highest_NQR_line_MHz": 36.8}, "Ga": {"Vzz_1e21_V_per_m2": 4.2, "asymmetry": 0.47, "Vzz_axis": "at 86° to its shortest bond (to In)", "isotope": "69Ga", "quadrupole_coupling_size_MHz": 17.4, "highest_NQR_line_MHz": 8.99}}}, "ground_state": {"method": "r²SCAN", "program": "dft", "energy_above_hull_meV_per_atom": 50, "magnetic_order": "none"}, "notes_on_the_results": {"notes": ["By Löwdin's projections, Ga's p orbital along the axis of Vzz holds 0.76 electrons, and the two across it 0.77 each on average. These counts move charge from anions to cations, so they compare only between sites with like neighbours, and to about 0.03 electron. In our tests an imbalance of under 0.2 electron followed the gradient poorly.", "At Ba1, Ba2, In1 and In2, a coarser mesh of k-points may change the gradient by up to a quarter, or by 0.04 × 10²¹ V/m² where it is small.", "Where the asymmetry is near 1, Vzz's sign and axis say little."]}, "run_times": {"this_property": ["r²SCAN single point with electric field gradients, 2 runs (10 atoms): 22 s (540 k-points) and 41 s (1,152 k-points) on 16 vCPUs (AMD EPYC).", "r²SCAN single point (10 atoms, 288 k-points): 19 s on 16 vCPUs (AMD EPYC).", "Together these used 22 vCPU-minutes."]}}